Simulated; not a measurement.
{"series": "Ions by the loss of X from Ir(C2H4)X, in the gas", "what_changes": "the ligand X", "about": "These values are gathered from the members' own records, and the series may have further members that aren't given here. A pair of members is compared in the methods that have both. The methods disagree on it if two put it in opposite orders, each by more than any stated margin, and it's otherwise too close to tell if one is within that margin. Signs are counted likewise. A percentage is null where the mean size is within the margin. Agreement between methods doesn't show that they're right.", "quantities": [{"quantity": "the threshold at 0 K of dissociative attachment, with the electron on what is lost, in eV", "methods_and_checks": ["A threshold is the least energy that an electron has to bring for the parts at rest, with no barrier or resonance calculated, and a negative one means that the step gives out energy. Single points in PySCF, in a triple-zeta basis with diffuse functions (quadruple zeta for CCSD(T)), on ωB97X-D3(BJ) structures, with a shared spin–orbit shift and, unless the value is vertical, zero-point energy. A member may never have been made. Each ion has the lowest form that any start reached. Other isomers weren't searched for, and may lie lower. Thresholds of attachment aren't checked against measurements."], "members": [{"member": "e⁻ + IrCp(C2H4) → Ir(C2H4) + Cp⁻ (X = Cp)", "ωB97M-V": 2.06, "PBE0-D3(BJ)": 2.15, "r²SCAN-D4": 2.13, "B2GP-PLYP-D3(BJ)": 2.21, "CCSD(T)": 2.15}, {"member": "e⁻ + Ir(MeCp)(C2H4) → Ir(C2H4) + MeCp⁻ (X = MeCp, methylcyclopentadienyl)", "ωB97M-V": 2.29, "PBE0-D3(BJ)": 2.38, "r²SCAN-D4": 2.35, "B2GP-PLYP-D3(BJ)": 2.48}, {"member": "e⁻ + Ir(EtCp)(C2H4) → Ir(C2H4) + EtCp⁻ (X = EtCp, ethylcyclopentadienyl)", "ωB97M-V": 2.28, "PBE0-D3(BJ)": 2.36, "r²SCAN-D4": 2.32, "B2GP-PLYP-D3(BJ)": 2.47}, {"member": "e⁻ + Ir(C5Me5)(C2H4) → Ir(C2H4) + C5Me5⁻ (X = C5Me5, pentamethylcyclopentadienyl)", "ωB97M-V": 2.77, "PBE0-D3(BJ)": 2.85, "r²SCAN-D4": 2.83, "B2GP-PLYP-D3(BJ)": 3.09}, {"member": "e⁻ + Ir(acac)(C2H4) → Ir(C2H4) + acac⁻ (X = acac, acetylacetonato)", "ωB97M-V": 0.95, "PBE0-D3(BJ)": 1.0, "r²SCAN-D4": 1.12, "B2GP-PLYP-D3(BJ)": 0.98}, {"member": "e⁻ + Ir(hfac)(C2H4) → Ir(C2H4) + hfac⁻ (X = hfac, hexafluoroacetylacetonato)", "ωB97M-V": -0.09, "PBE0-D3(BJ)": -0.01, "r²SCAN-D4": 0.11, "B2GP-PLYP-D3(BJ)": -0.05}, {"member": "e⁻ + Ir(Me-amd)(C2H4) → Ir(C2H4) + Me-amd⁻ (X = Me-amd, N,N'-dimethylacetamidinato)", "ωB97M-V": 1.91, "PBE0-D3(BJ)": 2.03, "r²SCAN-D4": 2.01, "B2GP-PLYP-D3(BJ)": 2.04}, {"member": "e⁻ + Ir(iPr-amd)(C2H4) → Ir(C2H4) + iPr-amd⁻ (X = iPr-amd, N,N'-diisopropylacetamidinato)", "ωB97M-V": 1.84, "PBE0-D3(BJ)": 1.95, "r²SCAN-D4": 1.91, "B2GP-PLYP-D3(BJ)": 1.99}], "agreement": {"margin": 0.05, "all methods": {"on_each_member's_sign": {"agree": 7, "disagree": 1}, "on_each_pair's_order": {"agree": 26, "disagree": 0, "too_close_to_tell": 2}}, "PBE0-D3(BJ) against ωB97M-V": {"on_each_member's_sign": {"agree": 7, "disagree": 0, "too_close_to_tell": 1}, "on_each_pair's_order": {"agree": 27, "disagree": 0, "too_close_to_tell": 1}, "mean_difference": 0.0875, "mean_absolute_difference_as_percent_of_the_mean_size": 4.9, "mean_absolute_difference_in_changes_between_members_as_percent_of_their_mean_size": 2.4}, "r²SCAN-D4 against ωB97M-V": {"on_each_member's_sign": {"agree": 7, "disagree": 1}, "on_each_pair's_order": {"agree": 27, "disagree": 0, "too_close_to_tell": 1}, "mean_difference": 0.0962, "mean_absolute_difference_as_percent_of_the_mean_size": 5.4, "mean_absolute_difference_in_changes_between_members_as_percent_of_their_mean_size": 6.3}, "B2GP-PLYP-D3(BJ) against ωB97M-V": {"on_each_member's_sign": {"agree": 7, "disagree": 0, "too_close_to_tell": 1}, "on_each_pair's_order": {"agree": 26, "disagree": 0, "too_close_to_tell": 2}, "mean_difference": 0.15, "mean_absolute_difference_as_percent_of_the_mean_size": 8.5, "mean_absolute_difference_in_changes_between_members_as_percent_of_their_mean_size": 10.5}}}, {"quantity": "the threshold at 0 K of dissociative ionisation, in eV", "methods_and_checks": ["A threshold is the least energy that an electron has to bring for the parts at rest, with no barrier or resonance calculated, and a negative one means that the step gives out energy. Single points in PySCF, in a triple-zeta basis with diffuse functions (quadruple zeta for CCSD(T)), on ωB97X-D3(BJ) structures, with a shared spin–orbit shift and, unless the value is vertical, zero-point energy. A member may never have been made. Each ion has the lowest form that any start reached. Other isomers weren't searched for, and may lie lower. The check that follows covers only the members that are marked as within it. On 16 measured thresholds of dissociative ionisation (of halomethanes, three hydrides and three carbonyls), ωB97M-V is off by a mean of 0.25 eV (2.1%), which passes the limit of 3% that was set beforehand, as do its trends."], "members": [{"member": "e⁻ + IrCp(C2H4) → Ir(C2H4)⁺ + Cp + 2 e⁻ (X = Cp)", "note": "CCSD(T) is unsure, since its triples move it by 0.66 eV for this value.", "ωB97M-V": 11.29, "PBE0-D3(BJ)": 11.37, "r²SCAN-D4": 11.38, "B2GP-PLYP-D3(BJ)": 11.7, "CCSD(T)": 11.61}, {"member": "e⁻ + Ir(MeCp)(C2H4) → Ir(C2H4)⁺ + MeCp + 2 e⁻ (X = MeCp, methylcyclopentadienyl)", "ωB97M-V": 11.34, "PBE0-D3(BJ)": 11.4, "r²SCAN-D4": 11.41, "B2GP-PLYP-D3(BJ)": 11.79}, {"member": "e⁻ + Ir(EtCp)(C2H4) → Ir(C2H4)⁺ + EtCp + 2 e⁻ (X = EtCp, ethylcyclopentadienyl)", "ωB97M-V": 11.39, "PBE0-D3(BJ)": 11.45, "r²SCAN-D4": 11.46, "B2GP-PLYP-D3(BJ)": 11.85}, {"member": "e⁻ + Ir(C5Me5)(C2H4) → Ir(C2H4)⁺ + C5Me5 + 2 e⁻ (X = C5Me5, pentamethylcyclopentadienyl)", "ωB97M-V": 11.48, "PBE0-D3(BJ)": 11.52, "r²SCAN-D4": 11.55, "B2GP-PLYP-D3(BJ)": 12.05}, {"member": "e⁻ + Ir(acac)(C2H4) → Ir(C2H4)⁺ + acac + 2 e⁻ (X = acac, acetylacetonato)", "ωB97M-V": 11.11, "PBE0-D3(BJ)": 11.17, "r²SCAN-D4": 11.38, "B2GP-PLYP-D3(BJ)": 11.44}, {"member": "e⁻ + Ir(hfac)(C2H4) → Ir(C2H4)⁺ + hfac + 2 e⁻ (X = hfac, hexafluoroacetylacetonato)", "ωB97M-V": 11.36, "PBE0-D3(BJ)": 11.46, "r²SCAN-D4": 11.68, "B2GP-PLYP-D3(BJ)": 11.77}, {"member": "e⁻ + Ir(Me-amd)(C2H4) → Ir(C2H4)⁺ + Me-amd + 2 e⁻ (X = Me-amd, N,N'-dimethylacetamidinato)", "ωB97M-V": 11.04, "PBE0-D3(BJ)": 11.07, "r²SCAN-D4": 11.13, "B2GP-PLYP-D3(BJ)": 11.47}, {"member": "e⁻ + Ir(iPr-amd)(C2H4) → Ir(C2H4)⁺ + iPr-amd + 2 e⁻ (X = iPr-amd, N,N'-diisopropylacetamidinato)", "ωB97M-V": 11.18, "PBE0-D3(BJ)": 11.21, "r²SCAN-D4": 11.26, "B2GP-PLYP-D3(BJ)": 11.62}], "agreement": {"margin": 0.05, "all methods": {"on_each_member's_sign": {"agree": 8, "disagree": 0}, "on_each_pair's_order": {"agree": 19, "disagree": 3, "too_close_to_tell": 6}}, "PBE0-D3(BJ) against ωB97M-V": {"on_each_member's_sign": {"agree": 8, "disagree": 0}, "on_each_pair's_order": {"agree": 23, "disagree": 0, "too_close_to_tell": 5}, "mean_difference": 0.0575, "mean_absolute_difference_as_percent_of_the_mean_size": 0.5, "mean_absolute_difference_in_changes_between_members_as_percent_of_their_mean_size": 15.8}, "r²SCAN-D4 against ωB97M-V": {"on_each_member's_sign": {"agree": 8, "disagree": 0}, "on_each_pair's_order": {"agree": 20, "disagree": 2, "too_close_to_tell": 6}, "mean_difference": 0.133, "mean_absolute_difference_as_percent_of_the_mean_size": 1.2, "mean_absolute_difference_in_changes_between_members_as_percent_of_their_mean_size": 55.6}, "B2GP-PLYP-D3(BJ) against ωB97M-V": {"on_each_member's_sign": {"agree": 8, "disagree": 0}, "on_each_pair's_order": {"agree": 23, "disagree": 0, "too_close_to_tell": 5}, "mean_difference": 0.438, "mean_absolute_difference_as_percent_of_the_mean_size": 3.9, "mean_absolute_difference_in_changes_between_members_as_percent_of_their_mean_size": 40.6}}}, {"quantity": "the threshold at 0 K of dissociative attachment, with the electron on what remains, in eV", "methods_and_checks": ["A threshold is the least energy that an electron has to bring for the parts at rest, with no barrier or resonance calculated, and a negative one means that the step gives out energy. Single points in PySCF, in a triple-zeta basis with diffuse functions (quadruple zeta for CCSD(T)), on ωB97X-D3(BJ) structures, with a shared spin–orbit shift and, unless the value is vertical, zero-point energy. A member may never have been made. Each ion has the lowest form that any start reached. Other isomers weren't searched for, and may lie lower. Thresholds of attachment aren't checked against measurements."], "members": [{"member": "e⁻ + IrCp(C2H4) → Ir(C2H4)⁻ + Cp (X = Cp)", "note": "The triplet of Ir(C2H4)⁻ lies too close to its singlet to be sure of its spin. In ωB97M-V, Ir(C2H4)⁻ is a mixture of spins (⟨S²⟩ is 0.20, against 0.00 for a pure singlet), and no energy is corrected for that.", "ωB97M-V": 3.36, "PBE0-D3(BJ)": 3.24, "r²SCAN-D4": 3.06, "B2GP-PLYP-D3(BJ)": 3.6, "CCSD(T)": 3.08}, {"member": "e⁻ + Ir(MeCp)(C2H4) → Ir(C2H4)⁻ + MeCp (X = MeCp, methylcyclopentadienyl)", "note": "The triplet of Ir(C2H4)⁻ lies too close to its singlet to be sure of its spin. In ωB97M-V, Ir(C2H4)⁻ is a mixture of spins (⟨S²⟩ is 0.20, against 0.00 for a pure singlet), and no energy is corrected for that.", "ωB97M-V": 3.41, "PBE0-D3(BJ)": 3.28, "r²SCAN-D4": 3.09, "B2GP-PLYP-D3(BJ)": 3.69}, {"member": "e⁻ + Ir(EtCp)(C2H4) → Ir(C2H4)⁻ + EtCp (X = EtCp, ethylcyclopentadienyl)", "note": "The triplet of Ir(C2H4)⁻ lies too close to its singlet to be sure of its spin. In ωB97M-V, Ir(C2H4)⁻ is a mixture of spins (⟨S²⟩ is 0.20, against 0.00 for a pure singlet), and no energy is corrected for that.", "ωB97M-V": 3.46, "PBE0-D3(BJ)": 3.33, "r²SCAN-D4": 3.14, "B2GP-PLYP-D3(BJ)": 3.75}, {"member": "e⁻ + Ir(C5Me5)(C2H4) → Ir(C2H4)⁻ + C5Me5 (X = C5Me5, pentamethylcyclopentadienyl)", "note": "The triplet of Ir(C2H4)⁻ lies too close to its singlet to be sure of its spin. In ωB97M-V, Ir(C2H4)⁻ is a mixture of spins (⟨S²⟩ is 0.20, against 0.00 for a pure singlet), and no energy is corrected for that.", "ωB97M-V": 3.55, "PBE0-D3(BJ)": 3.4, "r²SCAN-D4": 3.23, "B2GP-PLYP-D3(BJ)": 3.95}, {"member": "e⁻ + Ir(acac)(C2H4) → Ir(C2H4)⁻ + acac (X = acac, acetylacetonato)", "note": "The triplet of Ir(C2H4)⁻ lies too close to its singlet to be sure of its spin. In ωB97M-V, Ir(C2H4)⁻ is a mixture of spins (⟨S²⟩ is 0.20, against 0.00 for a pure singlet), and no energy is corrected for that.", "ωB97M-V": 3.18, "PBE0-D3(BJ)": 3.05, "r²SCAN-D4": 3.06, "B2GP-PLYP-D3(BJ)": 3.34}, {"member": "e⁻ + Ir(hfac)(C2H4) → Ir(C2H4)⁻ + hfac (X = hfac, hexafluoroacetylacetonato)", "note": "The triplet of Ir(C2H4)⁻ lies too close to its singlet to be sure of its spin. In ωB97M-V, Ir(C2H4)⁻ is a mixture of spins (⟨S²⟩ is 0.20, against 0.00 for a pure singlet), and no energy is corrected for that.", "ωB97M-V": 3.43, "PBE0-D3(BJ)": 3.33, "r²SCAN-D4": 3.36, "B2GP-PLYP-D3(BJ)": 3.67}, {"member": "e⁻ + Ir(Me-amd)(C2H4) → Ir(C2H4)⁻ + Me-amd (X = Me-amd, N,N'-dimethylacetamidinato)", "note": "The triplet of Ir(C2H4)⁻ lies too close to its singlet to be sure of its spin. In ωB97M-V, Ir(C2H4)⁻ is a mixture of spins (⟨S²⟩ is 0.20, against 0.00 for a pure singlet), and no energy is corrected for that.", "ωB97M-V": 3.11, "PBE0-D3(BJ)": 2.95, "r²SCAN-D4": 2.81, "B2GP-PLYP-D3(BJ)": 3.36}, {"member": "e⁻ + Ir(iPr-amd)(C2H4) → Ir(C2H4)⁻ + iPr-amd (X = iPr-amd, N,N'-diisopropylacetamidinato)", "note": "The triplet of Ir(C2H4)⁻ lies too close to its singlet to be sure of its spin. In ωB97M-V, Ir(C2H4)⁻ is a mixture of spins (⟨S²⟩ is 0.20, against 0.00 for a pure singlet), and no energy is corrected for that.", "ωB97M-V": 3.25, "PBE0-D3(BJ)": 3.09, "r²SCAN-D4": 2.94, "B2GP-PLYP-D3(BJ)": 3.52}], "agreement": {"margin": 0.05, "all methods": {"on_each_member's_sign": {"agree": 8, "disagree": 0}, "on_each_pair's_order": {"agree": 19, "disagree": 3, "too_close_to_tell": 6}}, "PBE0-D3(BJ) against ωB97M-V": {"on_each_member's_sign": {"agree": 8, "disagree": 0}, "on_each_pair's_order": {"agree": 23, "disagree": 0, "too_close_to_tell": 5}, "mean_difference": -0.135, "mean_absolute_difference_as_percent_of_the_mean_size": 4.0, "mean_absolute_difference_in_changes_between_members_as_percent_of_their_mean_size": 13.4}, "r²SCAN-D4 against ωB97M-V": {"on_each_member's_sign": {"agree": 8, "disagree": 0}, "on_each_pair's_order": {"agree": 20, "disagree": 2, "too_close_to_tell": 6}, "mean_difference": -0.258, "mean_absolute_difference_as_percent_of_the_mean_size": 7.7, "mean_absolute_difference_in_changes_between_members_as_percent_of_their_mean_size": 55.6}, "B2GP-PLYP-D3(BJ) against ωB97M-V": {"on_each_member's_sign": {"agree": 8, "disagree": 0}, "on_each_pair's_order": {"agree": 23, "disagree": 0, "too_close_to_tell": 5}, "mean_difference": 0.266, "mean_absolute_difference_as_percent_of_the_mean_size": 8.0, "mean_absolute_difference_in_changes_between_members_as_percent_of_their_mean_size": 40.8}}}]}